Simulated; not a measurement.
{"formula": "C12H10Cl3P", "space_group": "C2/c", "property": "Bader charges", "method": {"name": "r²SCAN+rVV10, with Bader's analysis of the density", "program": "our DFT code", "known_error": "In our tests on over 100 crystals, our DFT code's and VASP's mean charges of an element differed by 0.01 e in the median, and by about 0.3 e at most, in perchlorates, where our DFT code's match a calculation with all the electrons."}, "notes": ["Sites are numbered by element in the order of the structure's list, and are given only where an element's atoms differ by 0.05 e or more.", "A Bader charge is not an oxidation state: in a salt it's usually smaller, and in an alloy it also counts how the atoms share the space.", "Our own script averages the atoms' charges, and gives any maximum of the density on a bond between two like atoms of a non-metal or metalloid to those atoms.", "The remaining notes are on the crystal's structure and ground state.", "In a crystal of molecules, the gap in r²SCAN+rVV10 was typically 35 to 45% narrower than by G₀W₀ in our tests."], "values": {"mean_charges_e": {"C": -0.13, "H": 0.08, "P": 2.46, "Cl": -0.56}, "charges_of_unlike_sites_e": {"C1": -0.66, "C2": -0.01, "C3": -0.01, "C4": -0.02, "C5": -0.04, "C6": -0.02}, "mean_basin_volumes_Å3": {"C": 11.5, "H": 6.4, "P": 6.8, "Cl": 30.0}}, "structure": {"cell": {"a": 14.406, "b": 10.604, "c": 7.879, "beta": 96.53}, "sites": [["C", "8f", 0.1099, 0.3234, 0.3033], ["C", "8f", 0.1118, 0.4423, 0.3787], ["C", "8f", 0.1922, 0.2635, 0.271], ["C", "8f", 0.1975, 0.5006, 0.4235], ["C", "8f", 0.2199, 0.0602, 0.604], ["C", "8f", 0.2226, 0.1782, 0.6815], ["H", "8f", 0.0481, 0.4898, 0.4029], ["H", "8f", 0.1531, 0.0162, 0.5633], ["H", "8f", 0.1583, 0.226, 0.7021], ["H", "8f", 0.1899, 0.1711, 0.2122], ["H", "8f", 0.1988, 0.4071, 0.9826], ["P", "4e", 0, 0.2437, 0.25], ["Cl", "4e", 0, 0.0531, 0.25], ["Cl", "8f", 0.0243, 0.2415, 0.9729]], "relaxed_in": "r²SCAN+rVV10", "starting_structure": "a measured one from the Crystallography Open Database"}, "ground_state": {"method": "r²SCAN+rVV10", "program": "our DFT code", "energy_above_hull_meV_per_atom": 151, "magnetic_order": "none"}, "run_times": {"this_property": ["Our DFT code, r²SCAN+rVV10 single point with Bader charges (52 atoms, 72 k-points): 29 s on 16 vCPUs (AMD EPYC)."]}}